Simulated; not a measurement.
{"formula": "LaCuSi2", "space_group": "Cmcm", "property": "Bader charges", "method": {"name": "r²SCAN, with Bader's analysis of the density", "program": "our DFT code", "known_error": "In our tests on over 100 crystals, our DFT code's and VASP's mean charges of an element differed by 0.01 e in the median, and by about 0.3 e at most, in perchlorates, where our DFT code's match a calculation with all the electrons."}, "notes": ["Sites are numbered by element in the order of the structure's list, and are given only where an element's atoms differ by 0.05 e or more.", "A Bader charge is not an oxidation state: in a salt it's usually smaller, and in an alloy it also counts how the atoms share the space.", "Our own script averages the atoms' charges, and gives any maximum of the density on a bond between two like atoms of a non-metal or metalloid to those atoms.", "Electrons between the atoms, as in an electride, count as an atom's unless the density has a maximum there."], "caution": "The crystal's structure or ground state is in some doubt; see the notes after the results.", "structure": {"cell": {"a": 4.303, "b": 17.025, "c": 4.093}, "sites": [["La", "4c", 0, 0.105, 0.25], ["Cu", "4c", 0, 0.322, 0.25], ["Si", "4c", 0, 0.4624, 0.25], ["Si", "4c", 0, 0.7517, 0.25]], "relaxed_in": "r²SCAN", "starting_structure": "a calculated one from the Open Quantum Materials Database"}, "values": {"mean_charges_e": {"La": 1.48, "Cu": -0.45, "Si": -0.51}, "charges_of_unlike_sites_e": {"Si1": -0.77, "Si2": -0.25}, "mean_basin_volumes_Å3": {"La": 21.3, "Cu": 14.7, "Si": 19.5}}, "ground_state": {"method": "r²SCAN", "program": "our DFT code", "energy_above_hull_meV_per_atom": 15, "magnetic_order": "none"}, "notes_on_the_results": {"notes": ["The remaining notes are on the crystal's structure and ground state.", "Another structure of this formula, one built by analogy with a form of EuCuSi₂, in space group Cmcm too but with its atoms arranged differently, lies 11 meV per atom below the crystal."]}, "run_times": {"this_property": ["Our DFT code, r²SCAN single point with Bader charges (8 atoms, 576 k-points): 28 s on 4 vCPUs (AMD EPYC)."]}}